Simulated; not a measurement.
{"formula": "ZnS", "space_group": "P6_3mc", "property": "Seebeck coefficient against doping and temperature", "of": {"carriers": "holes"}, "method": {"name": "Boltzmann equation at a constant relaxation time, on r²SCAN's bands with spin–orbit coupling", "program": "The DFT code and BoltzTraP2 26.3.1"}, "notes": ["BoltzTraP2 interpolated the bands from 86 k-points that symmetry leaves distinct, and misses further points near the edges by about 1 meV.", "Each mass is that of one parabolic band with as many holes and the same conductivity or Seebeck coefficient.", "The values without an axis are for grains of all orientations side by side.", "While one sign of carrier conducts, the coefficient depends on how the relaxation time changes with energy, and not on its length. The second set of values has scattering in proportion to the density of states, which in doped crystals missed measurements by more, nearly always falling short, and sometimes had the wrong sign.", "Doping only moves the Fermi level in the static crystal's bands, which is crude at 10²¹ per cm³. Phonon drag and polarons are left out, and whether the crystal can be so doped or so heated isn't calculated.", "The remaining notes are on the crystal's structure and ground state.", "The gap in r²SCAN is typically 20 to 30% too narrow, by our tests."], "caution": "Some of these results are doubtful; see the notes after them.", "structure": {"cell": {"a": 3.806, "c": 6.245}, "sites": [["Zn", "2b", "1/3", "2/3", 0], ["S", "2b", "1/3", "2/3", 0.3743]], "relaxed_in": "r²SCAN", "starting_structure": "a measured one from the Crystallography Open Database"}, "values": {"net_doping_per_cm3": [1e+18, 1e+19, 1e+20, 1e+21], "seebeck_coefficient_microvolt_per_K": {"300 K": [557, 362, 182, 64], "600 K": [668, 470, 278, 117], "900 K": [729, 531, 336, 157]}, "seebeck_coefficient_with_scattering_by_density_of_states_microvolt_per_K": {"300 K": [464, 274, 122, 40], "600 K": [590, 394, 210, 78], "900 K": [658, 461, 269, 110]}, "seebeck_coefficient_by_axis_microvolt_per_K": {"a": {"300 K": [553, 358, 178, 63], "600 K": [662, 465, 273, 114], "900 K": [724, 526, 331, 154]}, "c": {"300 K": [568, 372, 193, 67], "600 K": [682, 484, 291, 124], "900 K": [741, 543, 347, 164]}}, "conductivity_over_relaxation_time_1e18_per_ohm_m_s": {"300 K": [0.024, 0.24, 2.4, 24], "600 K": [0.024, 0.24, 2.4, 24], "900 K": [0.024, 0.24, 2.4, 24]}, "conductivity_over_relaxation_time_by_axis_1e18_per_ohm_m_s": {"a": {"300 K": [0.027, 0.27, 2.6, 25], "600 K": [0.026, 0.26, 2.6, 25], "900 K": [0.025, 0.25, 2.5, 25]}, "c": {"300 K": [0.018, 0.18, 1.9, 23], "600 K": [0.02, 0.2, 2.1, 23], "900 K": [0.022, 0.22, 2.2, 23]}}, "fermi_level_below_the_valence_band_top_eV": {"300 K": [-0.09, -0.03, 0.04, 0.2], "600 K": [-0.25, -0.13, 0.0, 0.19], "900 K": [-0.44, -0.26, -0.07, 0.17]}, "conductivity_mass_in_electron_masses": {"300 K": [1.2, 1.2, 1.2, 1.2], "600 K": [1.2, 1.2, 1.2, 1.2], "900 K": [1.2, 1.2, 1.2, 1.2]}, "seebeck_mass_in_electron_masses": {"300 K": [1.6, 1.7, 1.8, 2.2], "600 K": [1.9, 1.9, 2.0, 2.2], "900 K": [2.1, 2.1, 2.1, 2.2]}, "highest_power_factor_over_relaxation_time_1e10_W_per_m_K2_s": {"300 K": 10, "600 K": 33, "900 K": 60}, "doping_at_that_power_factor_per_cm3": {"300 K": 7e+20, "600 K": 1e+21, "900 K": 1e+21}, "seebeck_coefficient_at_that_power_factor_microvolt_per_K": {"300 K": 81, "600 K": 117, "900 K": 157}, "with_a_coefficient_of_at_least_100_microvolt_per_K": {"highest_power_factor_over_relaxation_time_1e10_W_per_m_K2_s": {"300 K": 10}, "doping_at_that_power_factor_per_cm3": {"300 K": 4e+20}, "seebeck_coefficient_at_that_power_factor_microvolt_per_K": {"300 K": 101}}, "gap_of_these_bands_eV": 2.76}, "ground_state": {"method": "r²SCAN", "program": "dft", "energy_above_hull_meV_per_atom": 0, "magnetic_order": "none"}, "notes_on_the_results": {"notes": ["The bands have a gap of 2.76 eV, against a gap of 2.78 eV without spin–orbit coupling.", "Within 0.3 eV of their top, the valence bands have maxima at Γ (one valley), at Γ (one valley, 0.03 eV lower) and at Γ (one valley, 0.11 eV lower).", "The highest power factor is sought among the dopings of 10¹⁷ to 10²¹ per cm³ that give the coefficient the carriers' own sign, and leave the Fermi level within 0.5 eV of the gap. At 600 and 900 K it is still rising at one of those limits. At 300 K its coefficient is under 100 μV/K in size, so the carriers' own conduction of heat would leave a poor thermoelectric."], "on_the_method": {"known_error": "In our only tests with gaps over 1 eV in r²SCAN, on three oxides and TiCoSb, whose gaps reach 2.2 eV, it fell short of all 14 measured coefficients, typically by a third."}}, "run_times": {"this_property": ["r²SCAN+SOC single point with band energies, 3 runs (4 atoms, 144 k-points): from 10 s (bands at 13 k-points) to 24 s (bands at 56 k-points) on 4 vCPUs, summing to 48 s.", "BoltzTraP2, band interpolation and Boltzmann transport (4 atoms, 14 bands, 86 irreducible k-points): 11 s on 4 vCPUs (AMD EPYC).", "BoltzTraP2, band interpolation and search for valleys (4 atoms, 14 bands, 86 irreducible k-points): 6 s on 4 vCPUs (AMD EPYC).", "Together these used 4.3 vCPU-minutes."]}}